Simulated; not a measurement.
{"formula": "MgCrO4", "space_group": "C2/m", "property": "quasiparticle band gap", "method": {"name": "G₀W₀ from r²SCAN with the DFT code's correction for the incomplete basis, without phonons or spin–orbit coupling", "program": "The DFT code, with the basis correction from", "known_error": "In our tests on 28 compounds of Ti, V or Cr, G₀W₀ from r²SCAN with the basis correction and the self-energy's diagonal alone missed 9 measured band gaps by 0.3 eV on average (by 6% in the median) and by 0.9 at worst, and was too wide in 7 and too narrow in 2. It lay from 0.27 eV below to 2.61 eV above the 19 measured optical gaps, which excitons can lower, and differed from them by 32% in the median. Spin–orbit coupling was included in 24 of those tests."}, "notes": ["Excitons absorb light below this gap: by some tens of meV in a covalent semiconductor, by up to several tenths of an eV in an oxide, and by 1 to 4 eV where molecular ions or separate groups, such as NO₂⁻ or VO₄³⁻, hold them.", "Coordinates of k are in the reciprocal axes of the conventional cell.", "The remaining notes are on the crystal's structure and ground state.", "A real form can lie above another if it is made at high pressure or temperature. DFT can also misrank two forms, as r²SCAN puts rutile above anatase, and hcp Co above bcc."], "values": {"band_gap_eV": 4.57, "gap_type": "direct, or nearly so", "valence_top_at": "Γ", "conduction_bottom_at": "Γ", "least_direct_gap_eV": 4.57, "numerical_error_eV": 0.25, "quasiparticle_weight_at_valence_top": 0.73, "quasiparticle_weight_at_conduction_bottom": 0.74, "gap_between_the_same_states_in_r²SCAN_eV": 2.64, "gap_between_the_same_states_with_bare_exchange_eV": 14.0}, "structure": {"cell": {"a": 9.92, "b": 9.125, "c": 6.743, "beta": 103.89}, "sites": [["Mg", "4g", 0, 0.1806, 0], ["Mg", "4i", 0.2043, 0, 0.3641], ["Cr", "4h", 0, 0.2551, 0.5], ["Cr", "4i", 0.2754, 0, 0.9108], ["O", "4i", 0.143, 0, 0.0373], ["O", "4i", 0.2135, 0, 0.6667], ["O", "8j", 0.0441, 0.1556, 0.3167], ["O", "8j", 0.133, 0.3533, 0.6038], ["O", "8j", 0.136, 0.3524, 0.0233]], "relaxed_in": "r²SCAN", "starting_structure": "a calculated one from the Materials Project"}, "ground_state": {"method": "r²SCAN", "program": "dft", "energy_above_hull_meV_per_atom": 14, "band_gap_eV": 2.64, "magnetic_order": "none"}, "notes_on_the_results": {"notes": ["Other k-points, in another valley or along a flat band, lie so near an edge in energy that whether the gap is direct is too close to tell. Taken at face value, the valence band is 0.01 eV lower at the zone-boundary point k = (0, 0, 0.5) than at Γ, and the conduction band is 0.02 eV higher at the zone-boundary point k = (1, 0, −0.5) than at Γ.", "On 24 k-points, with the screening and the empty bands cut off at 100 eV, G₀W₀'s gap is an unconverged 5.01 eV between the final edge states. Extrapolating the mesh, from 12 and 24 points, changes that by 0.00 eV. The DFT code's own correction for the incomplete basis, taken from two further runs on that finer mesh, one without it and one with it and with the program's own choice of bands and screening cutoff, changes it by −0.44 eV. The numerical error is about ±0.25 eV, mostly from the basis. The basis's share of that error isn't measured for this crystal, but is taken as 40% of the correction, and at least 0.25 eV.", "The compact d levels of Cr converge very slowly with the basis in GW, so where they form a band edge, the gap rests on the DFT code's correction for that basis, and may be off by a few tenths of an eV. Its accuracy isn't established for Cr, where the error may be larger.", "As is usual, this G₀W₀ takes only the self-energy's diagonal, and linearises the quasiparticle equation. The weights Z are from the runs without the basis correction.", "The DFT code gives the quasiparticle levels and their correction for the basis, and our own scripts extrapolate them in k-points and interpolate them onto a denser mesh of k-points.", "The remaining notes are on the crystal's structure and ground state.", "The crystal lies 14 meV per atom above another structure of this formula, one from the Materials Project in space group Cmcm."]}, "run_times": {"this_property": ["G₀W₀@r²SCAN quasiparticle energies with their ground state, 2 runs (24 atoms, 769 bands, 100 eV screening cutoff): 12 s (12 k-points) and 46 s (24 k-points) on 16 vCPUs (AMD EPYC).", "r²SCAN single point with band energies (24 atoms, 36 k-points, bands at 7 k-points): 13 s on 4 vCPUs (AMD EPYC).", "G₀W₀@r²SCAN quasiparticle energies without the basis correction, with their ground state (24 atoms, 24 k-points, 769 bands, 100 eV screening cutoff): 2.8 min on 4 vCPUs (Intel Xeon).", "G₀W₀@r²SCAN quasiparticle energies with the basis correction, with their ground state (24 atoms, 24 k-points, 524 bands, 100 eV screening cutoff): 2.8 min on 4 vCPUs (Intel Xeon).", "Together these used 39 vCPU-minutes."]}}